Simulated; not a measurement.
{"property": "adsorption energy", "adsorbate": "MoO2Cl2", "adsorbate_name": "dichlorodioxomolybdenum", "adsorbate_formula": "Cl2MoO2", "surface": "bare RuAl(110)", "series": ["Adsorption of compounds of Mo on bare RuAl(110), changing the ligands", "Adsorption of MoO2Cl2 on bare silicides and aluminides, changing the compound"], "definition": "The energy of the slab with one adsorbate, less those of the relaxed clean slab and the free adsorbate, so that a negative one means binding. It has no zero-point, thermal or spin–orbit term.", "method": "Plane-wave PAW DFT, with a dipole correction and Gaussian smearing of 0.2 eV, extrapolated to none. r²SCAN+rVV10 relaxed the slabs at a cutoff of 570 eV with a shifted 2×2 mesh, and their energies are single points with a Γ-centred 3×3 mesh. rev-vdW-DF2 and vdW-DF2 each relaxed the lowest structure and its references again, with no search of its own (so a looser form may be lower in it) and with the slab scaled to its own lattice, at 510 eV (570 for vdW-DF2). The free adsorbate is in a box, at Γ with 0.01 eV of smearing. The DFT code's cutoffs are the middle of a smooth edge, and its single points have its search for lower electronic states. The slab's runs have no spin, though r²SCAN+rVV10 would lower the clean one's free energy at this smearing by 0.04 eV by making it magnetic, which is probably an artefact.", "slab": "The slab was cut from the bulk crystal, with 4 atomic layers. The lowest 2 are held at the bulk's places. Its cell has 32 Ru and 32 Al, and one adsorbate on one side, which is 1.00 per nm².", "search": "The learned potential PET-MAD with D3 and another learned potential proposed poses from 208 starts and 48 further moves. DFT took a few steps in 12 trials, and went on to relax 5. The search was for the whole molecule, and didn't look for its reactions, whose products may lie much lower. Starts were put in contact, so a barrier may lie between the gas and a structure here.", "known_errors": "Against 16 measured energies of NH₃ and small organic molecules on Cu, Ag, Au and Pt, r²SCAN+rVV10 failed our check. It missed them by 0.22 eV on average (31% of their mean), always binding too strongly, and changes between like cases by 0.22 eV (42%). The other methods' errors in the energies were 11% in rev-vdW-DF2, 34% in vdW-DF2 and 55% in RPBE (4 cases). None of those adsorbates had Cl or Mo. Against the RPA on its own structures, on Cu, Ru, Mo and TiN, r²SCAN+rVV10 bound molecules more strongly by 0.42 eV on average (44%, in 38 cases), and atoms and radicals by 0.45 eV (12%, in 17). rev-vdW-DF2 did so by 21% and 13%. In 70 random cases, two searches that were at least as thorough as this one differed by over 0.05 eV in five (by up to 1.2 eV, or about 50%), and in a sixth only one of them found a minimum with the molecule whole. So a lower structure is missed in a few per cent or more. In 25 cases, 1.3 to 2 times the area moved the energy by 0.02 eV on average (1%), and 0.19 at most. On ten metallic faces two more held layers moved CO's and O's energies by 0.06 eV on average (2%), and by 0.13 at most.", "doubts": ["Some of these results are doubtful; see the notes after them."], "adsorption_energy_eV": {"r²SCAN+rVV10": -3.25, "rev-vdW-DF2": null, "vdW-DF2": -1.92}, "why_null": {"rev-vdW-DF2": "It didn't keep this form in that functional. It is split into ClMoO2 (bonded to the surface's Al and Ru) and Cl (bonded to the surface's Al and Ru). Within the adsorbate 1 Mo–Cl bond opened."}, "agreement": "The 2 functionals agree on the sign. They span 1.33 eV, or 41% of r²SCAN+rVV10's value.", "lower_product_from_another_start": {"about": "So in r²SCAN+rVV10 the whole adsorbate is at best metastable. The barrier to this wasn't calculated and may be high, and other products may lie lower.", "binding": "It is split into Cl2MoO (bonded to the surface's Al and Ru) and O (bonded to the surface's Al and Ru). Within the adsorbate 1 Mo–O bond opened.", "energy_from_the_same_zero_eV": {"r²SCAN+rVV10": -3.42, "rev-vdW-DF2": -2.98, "vdW-DF2": -2.15}}, "in_r²SCAN+rVV10": {"geometry": {"about": "A bond here is a distance within 0.4 Å of the sum of two covalent radii, or 0.3 Å with H.", "binding": "Its Mo is bonded to 1 Al and 2 Ru of the surface; 1 of its Cl is bonded to 1 Ru of the surface; 1 of its O is bonded to 1 Al and 1 Ru of the surface; 1 of its Cl is bonded to 1 Al and 2 Ru of the surface.", "bonds_to_the_surface": {"adsorbate Mo (which had bonds to 2 Cl and 2 O) to surface Ru": {"ang": [2.5, 2.73], "bond_index_ICOBI": [0.73, 0.6]}, "adsorbate Cl (which had bonds to 1 Mo) to surface Ru": {"ang": [2.41, 2.56, 2.68], "bond_index_ICOBI": [0.32, 0.2, 0.15]}, "adsorbate O (which had bonds to 1 Mo) to surface Ru": {"ang": [2.1], "bond_index_ICOBI": [0.33]}, "adsorbate O (which had bonds to 1 Mo) to surface Al": {"ang": [1.88], "bond_index_ICOBI": [0.54]}, "adsorbate Mo (which had bonds to 2 Cl and 2 O) to surface Al": {"ang": [2.94], "bond_index_ICOBI": [0.12]}, "adsorbate Cl (which had bonds to 1 Mo) to surface Al": {"ang": [2.46], "bond_index_ICOBI": [0.4]}}, "height_of_its_lowest_O_over_the_outermost_Al_and_Ru_ang": 1.56, "its_most_changed_bonds_free_and_adsorbed_ang": {"Mo–Cl": [[2.249, 2.78], [2.249, 2.4]], "Mo–O": [[1.675, 1.95], [1.675, 1.674]]}, "largest_move_in_the_slab_but_for_H_ang": {"Ru": 0.28}, "shortest_distance_to_its_periodic_images_ang": 6.97}, "parts_of_the_energy_eV": {"straining_the_slab": 0.59, "straining_the_adsorbate": 5.01, "joining_the_two_in_those_shapes": -8.85}, "rVV10's_term_within_the_whole_eV": -0.61, "bader_charges_e": {"net_on_the_adsorbate's_atoms": -1.44, "at_its_closest_bonds_before_and_after": {"adsorbate O (which had bonds to 1 Mo)": [-0.75, -1.24], "adsorbate Mo (which had bonds to 2 Cl and 2 O)": [2.46, 1.8], "surface Ru": [-1.84, -1.37], "adsorbate Cl (which had bonds to 1 Mo)": [-0.48, -0.54]}}, "dipole_of_the_free_adsorbate_debye": 1.22, "work_function_clean_and_covered_eV": [4.82, 4.95], "d_band_centre_of_the_clean_site_from_the_fermi_level_eV": {"Ru": -0.92}, "vibrations": {"about": "Harmonic and unscaled. The slab is fixed but for atoms bonded to the adsorbate (unless 6.5 or more times as heavy as their partner), so some modes are partly the slab's. The zero-point change is with all of it fixed. The adsorbed list has only modes with over 12% of their kinetic energy on the adsorbate, so it may lack the Al–Mo and Al–Cl stretching against the surface, in which mostly the slab's lighter atom moves. Modes against the surface are rough, and those under 100 cm⁻¹ aren't listed.", "free_per_cm": [1036, 1007, 458, 440, 344, 240, 207, 177, 117], "adsorbed_per_cm": [989, 557, 485, 342, 313, 312, 279, 264, 238, 223, 215, 204, 194, 178, 170, 165, 161, 156, 153, 146, 134, 130, 126, 109], "change_of_zero_point_energy_on_adsorption_eV": 0.01}, "other_relaxed_structures": [{"binding": "Its Mo is bonded to 1 Ru of the surface; 1 of its Cl is bonded to 1 Ru of the surface; 2 of its O are each bonded to 1 Al and 1 Ru of the surface.", "closest_bonds": ["adsorbate Mo (which had bonds to 2 Cl and 2 O) to surface Ru, 2.21 Å", "adsorbate Cl (which had bonds to 1 Mo) to surface Ru, 2.44 Å"], "energy_from_the_same_zero_eV": -3.23}, {"binding": "Its Mo is bonded to 2 Ru of the surface; 1 of its Cl is bonded to 1 Ru of the surface; 1 of its O is bonded to 2 Al and 1 Ru of the surface.", "closest_bonds": ["adsorbate Mo (which had bonds to 2 Cl and 2 O) to surface Ru, 2.62 Å", "adsorbate Mo (which had bonds to 2 Cl and 2 O) to surface Ru, 2.68 Å"], "energy_from_the_same_zero_eV": -3.14}, {"binding": "Its Mo is bonded to 1 Ru of the surface; 1 of its O is bonded to 1 Al and 1 Ru of the surface; 1 of its Cl is bonded to 1 Ru of the surface; 1 of its Cl is bonded to 1 Al and 1 Ru of the surface.", "closest_bonds": ["adsorbate Mo (which had bonds to 2 Cl and 2 O) to surface Ru, 2.28 Å", "adsorbate O (which had bonds to 1 Mo) to surface Al, 1.84 Å"], "energy_from_the_same_zero_eV": -3.04}], "structure": {"about": "In Å, from the slab's nearest atom, with z along the outward normal.", "cell_ang": [[11.907, 0.0, 0.0], [-5.954, 8.42, 0.0], [0.0, 0.0, 27.0]], "adsorbate": ["Mo -2.47 -1.71 2.01", "O -2.15 -3.00 3.03", "O -0.76 -1.02 1.39", "Cl -2.83 1.04 1.79", "Cl -4.84 -1.57 2.36"], "nearest_atoms_of_the_slab": ["Al 0.00 0.00 0.00", "Ru -1.42 -2.25 -0.19", "Ru -4.34 -2.20 0.09", "Al -2.98 -0.09 -0.39", "Ru -1.50 2.08 -0.14", "Ru -4.38 2.05 -0.15", "Ru 1.47 -2.20 -0.23", "Al -5.89 -0.06 -0.23", "Al -2.92 -4.34 -0.18", "Ru -7.34 -2.18 -0.18", "Al -2.94 4.22 -0.22", "Al 0.05 -4.36 -0.22", "Ru -1.40 -0.09 -2.25"]}}, "as_the_other_functionals_relaxed_it": {"vdW-DF2": {"lattice_longer_by_percent": 2.7, "binding": "Its Mo is bonded to 1 Al and 2 Ru of the surface; 1 of its O is bonded to 1 Al and 1 Ru of the surface; 1 of its Cl is bonded to 1 Ru of the surface.", "bond_from_its_Mo_to_Ru_ang": 2.69}}, "orbital_levels_from_the_vacuum_eV": {"about": "An empty level within 1.2 eV of the vacuum is left out.", "r²SCAN+rVV10": {"free_adsorbate": {"highest_filled": -8.68, "lowest_empty": -4.51}}}, "notes_on_the_results": {"doubts": ["It counts as whole, but has 1 Mo–Cl bond stretched by over 18%, and so has gone part of the way to a reaction."]}, "runs_below": "They are those on the slab with its adsorbate, and any that ran out of memory. The references' had like inputs, and are left out with their warnings. The first steps were stopped after six on purpose, which the DFT code can call a failure.", "run_times": ["relaxations with a learned potential, and not DFT (69 atoms): 20 s on one shared H100.", "search for poses with the learned potential PET-MAD-S 1.6.0 and D3 (69 atoms): 861 s on 16 vCPUs (AMD EPYC).", "r²SCAN+rVV10 first steps from several poses in the DFT code, 4 runs (69 atoms): 220 to 359 s each on 8 vCPUs (AMD EPYC, Intel Xeon).", "r²SCAN+rVV10 relaxation, 4 runs (69 atoms): 84 to 204 s each on 8 vCPUs (AMD EPYC, Intel Xeon).", "r²SCAN+rVV10 forces at displaced structures, for vibrations, in the DFT code, 2 runs (69 atoms): 2,594 to 3,981 s each on 8 vCPUs (AMD EPYC, Intel Xeon).", "r²SCAN+rVV10 single point, 6 runs (69 atoms): 273 to 703 s each on 8 vCPUs (AMD EPYC, Intel Xeon).", "rev-vdW-DF2 relaxation, 2 runs (69 atoms): 106 to 134 s each on 8 vCPUs (AMD EPYC, Intel Xeon).", "rev-vdW-DF2 single point, 2 runs (69 atoms): 92 to 104 s each on 8 vCPUs (Intel Xeon).", "vdW-DF2 relaxation, 2 runs (69 atoms): 275 to 286 s each on 8 vCPUs (Intel Xeon).", "vdW-DF2 single point, 2 runs (69 atoms): 85 to 198 s each on 8 vCPUs (AMD EPYC, Intel Xeon)."]}